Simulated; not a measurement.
{"formula": "Sr2Ge2Se5", "space_group": "P2_1/c", "property": "doping limits", "method": {"name": "r²SCAN+rVV10 supercells of the charged native defects, at one k-point, corrected for their size, and set against HSE06's band edges", "program": "VASP 6.6.1, with our DFT code for the band edges and the permittivity, and pydefect 0.10.1 for the correction", "known_error": "Where two crystals' limits differed by 0.75 eV or more, the one with the lower value had reached the higher measured carrier density in 26 of 26 p-type pairs, mostly against three oxides, and 36 of 47 n-type ones, and in wide gaps the limits can be too hopeful by 0.7 eV or more."}, "notes": ["A limit is the Fermi level at which the first of these native defects costs nothing, and says nothing of whether a dopant dissolves or is shallow.", "The remaining notes are on the crystal's structure and ground state.", "The gap in r²SCAN+rVV10 is typically 20 to 30% too narrow, by our tests."], "structure": {"cell": {"a": 8.451, "b": 12.29, "c": 12.094, "beta": 130.58}, "sites": [["Sr", "4e", 0.0142, 0.1625, 0.4685], ["Sr", "4e", 0.4597, 0.6971, 0.5211], ["Ge", "4e", 0.1589, 0.0507, 0.1638], ["Ge", "4e", 0.4861, 0.0195, 0.6879], ["Se", "4e", 0.0656, 0.2056, 0.2214], ["Se", "4e", 0.0996, 0.0887, 0.9406], ["Se", "4e", 0.253, 0.5575, 0.9575], ["Se", "4e", 0.3224, 0.5079, 0.286], ["Se", "4e", 0.4776, 0.7125, 0.7928]], "relaxed_in": "r²SCAN+rVV10", "starting_structure": "a calculated one from the Materials Project"}, "values": {"host_band_gap_eV": 2.15, "p_type_limit_above_valence_band_eV": 0.33, "n_type_limit_below_conduction_band_eV": 0.3, "growth_for_these_limits": "the best for each doping"}, "ground_state": {"method": "r²SCAN+rVV10", "program": "our DFT code", "energy_above_hull_meV_per_atom": 0, "magnetic_order": "none"}, "notes_on_the_results": {"notes": ["The limits are from vacancies of Sr, Ge and Se; the vacancy of a whole Ge₂ group; interstitial Sr, Ge and Se; the antisites Sr on Ge, Sr on Se, Ge on Sr, Ge on Se, Se on Sr and Se on Ge. Of the sites of Se, only three were calculated. Net charges are in brackets, with any spin. The elements' usual charges are no guide here, so each is taken with its electrons paired at growing charges of both signs, up to one that is too great for it, and beyond 4 only as far as its ions' full charges lead. One that involves only Sr keeps its usual charge, though. Unpaired electrons are tried where one of those states has a level for them. A listed state needn't be the defect's stable one anywhere in the gap, and at a high charge may include carriers that the host traps beside it. A defect that rebuilds its bonds in a way that wasn't calculated may cost less, which would make a limit too hopeful. No group was calculated as an interstitial. The supercell has 72 atoms, and its images lie 12.1 Å apart. There, at one mean-value k-point, away from Γ, VASP relaxed 240 defect structures with PBEsol, and then, with r²SCAN+rVV10, each defect's best at each charge that it held. A relaxation stops, often at its first step in the second functional, once it is predicted to gain under 4 meV more in the first or 8 meV in the second, and that gain is counted. One that runs out of steps may have up to 50 meV left. The size correction (after Kumagai and Oba) uses a static permittivity of 11.5 to 15.6 by axis.", "Aligned by the mean electrostatic potential, HSE06's valence-band top lies 0.30 eV below r²SCAN+rVV10's, and its conduction-band bottom 0.21 eV above r²SCAN+rVV10's, whose gap is 1.63 eV with the supercell's settings. The chemical potentials are bounded by the crystal's competing phases, calculated in our DFT code with r²SCAN+rVV10 at 0 K. Any lower form of its own formula is ignored.", "p-type limit: 0.33 eV, counted from the valence-band top into the gap. With the Fermi level there, the Se vacancy (2+) costs nothing. This is in the growth that favours p-type doping most, with chemical potentials, counted from the elements at 0 K, of −4.62 eV for Sr, −0.45 eV for Ge and −0.23 eV for Se, in equilibrium with solid Sr₂GeSe₄ from the Materials Project and solid GeSe₂ from the Materials Project.", "In that growth, with the Fermi level at the valence-band top, the formation energies, in the order in which the donors would pin it, are −0.66 eV for the Se vacancy (2+), −0.74 eV for interstitial Ge (4+), −0.08 eV for the Ge vacancy (2+), −0.09 eV for Ge on Se (4+), 0.06 eV for interstitial Ge (3+, spin 1/2), 0.08 eV for Ge on Sr (4+), 0.35 eV for Ge on Sr (3+, spin 1/2), 0.24 eV for interstitial Ge (2+), 0.25 eV for Ge on Se (2+), 0.52 eV for Sr on Se (4+), 0.27 eV for Se on Ge (2+), 0.64 eV for interstitial Se (4+), 1.13 eV for the Ge vacancy (4+), 0.59 eV for interstitial Se (2+), 1.19 eV for Se on Sr (4+), 1.06 eV for interstitial Se (3+, spin 1/2), 1.08 eV for Se on Sr (3+, spin 1/2), 0.85 eV for Se on Sr (2+), 1.41 eV for Sr on Se (3+, spin 1/2), 1.98 eV for the Ge₂ vacancy (4+), 1.96 eV for the Ge₂ vacancy (3+, spin 1/2), 1.31 eV for Ge on Sr (2+), 1.49 eV for interstitial Sr (2+), 1.67 eV for Sr on Ge (2+), 1.72 eV for Sr on Se (2+), 3.46 eV for Sr on Ge (4+), 0.90 eV for the Se vacancy (+, spin 1/2), 0.97 eV for interstitial Se (+, spin 1/2), 1.00 eV for Ge on Sr (+, spin 1/2), 3.16 eV for Sr on Ge (3+, spin 1/2), 1.08 eV for the Ge vacancy (+, spin 1/2), 1.13 eV for Se on Ge (+, spin 1/2), 2.34 eV for the Ge₂ vacancy (2+), 1.20 eV for Se on Sr (+, spin 1/2), 1.74 eV for interstitial Ge (+, spin 1/2), 3.02 eV for interstitial Sr (+, spin 1/2) and 3.22 eV for the Ge₂ vacancy (+, spin 1/2). Where a defect costs more at a greater charge, by these energies it never takes that charge with the Fermi level in the gap. For a lower form of interstitial Se (2+) and a lower form of Sr on Ge (4+) there is only a rough estimate from PBEsol, by which each would pin the Fermi level later. Around the Se vacancy (2+), one Ge atom nearby moves 1.0 Å away from the site, and then has 3 Se at 2.30 to 2.49 Å and 1 Ge at 2.41 Å.", "n-type limit: 0.30 eV, counted from the conduction-band bottom into the gap. With the Fermi level there, the Sr vacancy (2−) costs nothing. By HSE06's edges that is too near the edge to tell whether n-type doping is hindered. This is in the growth that favours n-type doping most, with chemical potentials, counted from the elements at 0 K, of −4.20 eV for Sr, 0.00 eV for Ge and −0.57 eV for Se, in equilibrium with elemental Ge and solid SrSe from the Materials Project.", "In that growth, with the Fermi level at the conduction-band bottom, the formation energies, in the order in which the acceptors would pin it, are −0.59 eV for the Sr vacancy (2−), −0.33 eV for the Ge vacancy (4−), 0.15 eV for the Ge vacancy (3−, spin 1/2), 0.19 eV for the Se vacancy (2−), 0.98 eV for the Ge₂ vacancy (6−), 0.97 eV for the Ge₂ vacancy (5−, spin 1/2), 0.50 eV for the Ge vacancy (2−), 0.56 eV for Ge on Se (2−), 1.13 eV for Se on Ge (4−), 0.70 eV for Ge on Sr (2−), 1.60 eV for the Ge₂ vacancy (4−), 1.34 eV for Se on Ge (3−, spin 1/2), 1.88 eV for Se on Sr (4−), 2.10 eV for interstitial Se (4−), 1.69 eV for Se on Sr (3−, spin 1/2), 2.26 eV for Sr on Ge (4−), 1.88 eV for interstitial Se (3−, spin 1/2), 1.30 eV for Se on Ge (2−), 2.05 eV for the Ge₂ vacancy (3−, spin 1/2), 0.69 eV for the Se vacancy (−, spin 1/2), 1.44 eV for Se on Sr (2−), 1.45 eV for interstitial Se (2−), 1.62 eV for Sr on Ge (2−), 3.41 eV for Ge on Se (4−), 0.91 eV for Ge on Sr (−, spin 1/2), 2.85 eV for Ge on Se (3−, spin 1/2), 0.95 eV for Ge on Se (−, spin 1/2), 2.28 eV for interstitial Ge (2−), 1.16 eV for the Sr vacancy (−, spin 1/2), 2.63 eV for the Ge₂ vacancy (2−), 1.37 eV for the Ge vacancy (−, spin 1/2), 1.89 eV for Se on Ge (−, spin 1/2), 2.06 eV for Sr on Ge (−, spin 1/2), 2.13 eV for interstitial Se (−, spin 1/2), 2.35 eV for Se on Sr (−, spin 1/2), 2.58 eV for interstitial Ge (−, spin 1/2) and 3.58 eV for the Ge₂ vacancy (−, spin 1/2). Where a defect costs more at a greater charge, by these energies it never takes that charge with the Fermi level in the gap. Around the Sr vacancy (2−), its 9 nearest Se (at first 3.13 to 3.59 Å away) move by up to 0.2 Å outwards and 0.2 Å inwards, and its nearest Ge (at first 3.50 Å away) moves about 0.1 Å inwards.", "The Ge vacancy (3+), the Se vacancy (4+), the Se vacancy (3+), Ge on Se (6+), Ge on Se (5+), Se on Ge (4+) and Se on Ge (3+) are left out, since each doesn't hold that charge here, and takes electrons from the valence band or from distant atoms. The Se vacancy (4−), the Se vacancy (3−), the Ge₂ vacancy (8−), interstitial Ge (4−), Sr on Ge (3−), Sr on Se (2−), Sr on Se (−), Ge on Sr (4−), Ge on Sr (3−), Se on Ge (6−) and Se on Ge (5−) are left out, since each doesn't hold that charge here, and gives electrons to the conduction band or to distant atoms. Whether a defect holds a charge was tested only in PBEsol or r²SCAN, so a state that is left out might be held with the Fermi level between r²SCAN's band edge and HSE06's. A hole or an electron in a wide orbital that is made of a band's own states is taken to move with that band's edge from r²SCAN to HSE06. The formation energies above include that change, which is 0.30 eV for interstitial Se (3+, spin 1/2), 0.60 eV for Ge on Sr (2+), 0.30 eV for Ge on Sr (+, spin 1/2), 0.30 eV for the Sr vacancy (−, spin 1/2), 0.43 eV for Sr on Ge (4−), 0.21 eV for Ge on Sr (−, spin 1/2), 0.43 eV for Ge on Se (4−) and 0.21 eV for Ge on Se (3−, spin 1/2)."]}, "run_times": {"this_property": ["Our DFT code, r²SCAN single point (36 atoms, 12 k-points): 48 s on 4 vCPUs (AMD EPYC).", "Our DFT code, r²SCAN single point (36 atoms, 54 k-points): 38 s on 16 vCPUs (AMD EPYC).", "Our DFT code, r²SCAN single point with band energies, 3 runs (36 atoms, 12 k-points): from 33 s (bands at 29 k-points) to 57 s (bands at 54 k-points) on 16 vCPUs (AMD EPYC), summing to 2.0 min.", "Our DFT code, HSE06 single point with band energies (36 atoms, 8 k-points, bands at 2 k-points): 6.0 min on 32 vCPUs (AMD EPYC).", "Our DFT code, r²SCAN single point with band energies (36 atoms, 24 k-points, bands at 4 k-points): 19 s on 16 vCPUs (AMD EPYC).", "Our DFT code, r²SCAN DFPT Γ-point phonons, permittivity and Born charges with their ground state (36 atoms, 24 k-points, further k-points of its own for the field's response): 7.3 min on 16 vCPUs (AMD EPYC).", "pydefect, finite-size charge corrections, 314 runs: 2 to 4 s each on 4 vCPUs (AMD EPYC), summing to 12 min.", "Its runs, timed or not, include those on the perfect crystal, and any on an element, but not those behind its hull of competing phases."]}}